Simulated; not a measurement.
{"formula": "LiSr2Fe2N3", "space_group": "C2/c", "property": "altermagnetism and spin splitting", "method": {"name": "r²SCAN", "program": "dft", "known_error": "Its classing of a given order agreed with a second analysis for all 137 antiferromagnets in our tests, so it is as sure as the calculated order and structure."}, "notes": ["The remaining notes are on the crystal's structure and ground state.", "r²SCAN can choose the wrong magnetic order, or give one to a crystal that really has none."], "caution": "The crystal's structure or ground state is in some doubt; see the notes after the results.", "values": {"is_altermagnet": false, "largest_spin_moment_within_a_sphere_μB": 2.44, "best_other_order_less_best_altermagnet_meV_per_magnetic_atom": -314}, "structure": {"cell": {"a": 6.56, "b": 11.387, "c": 6.558, "beta": 93.45}, "sites": [["Li", "4e", 0, 0.1855, 0.25], ["Sr", "8f", 0.2452, 0.0664, 0.901], ["Fe", "8f", 0.1305, 0.2956, 0.6076], ["N", "4e", 0, 0.5878, 0.25], ["N", "8f", 0.1375, 0.1389, 0.5152]], "relaxed_in": "r²SCAN", "starting_structure": "a calculated one from the Materials Project"}, "ground_state": {"method": "r²SCAN", "program": "dft", "energy_above_hull_meV_per_atom": 0, "magnetic_order": "antiferromagnetic"}, "notes_on_the_results": {"notes": ["In the calculated order, spins are opposed in all of the Fe–Fe pairs at 2.41 Å and in all at 2.61 Å. The real crystal's pattern can be another.", "It isn't an altermagnet, since an inversion takes one spin's atoms to the other's, which makes the two spins' bands the same at every k-point. Of the orders that were searched, the best altermagnet lies 314 meV per Fe higher. That compares the best order of each sort on the structure and k-points of the search's rougher runs, and so leaves out what each gains by relaxing.", "The remaining notes are on the crystal's structure and ground state.", "Without a U, the gap in r²SCAN of a compound with moments on an open d shell can be several times too narrow."]}}